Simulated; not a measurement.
{"formula": "Zn2FeWO6", "space_group": "P2_1/c", "property": "effective masses", "method": {"name": "r²SCAN+U without spin–orbit coupling or phonons, as the bare bands' conductivity masses, averaged over each edge's carriers at 300 K", "program": "The DFT code and BoltzTraP2 26.3.1"}, "notes": ["A carrier's mass is the harmonic mean over directions.", "The distance to the next band is the least at one k-point, among the states within 0.1 eV of the edge.", "Spin–orbit coupling on its heavy atoms can change the masses markedly.", "The moments are held in their order, which a real crystal may have lost at 300 K. Another order, even of nearly the same energy, can halve or double a heavy mass.", "These masses can depend strongly on the U, and with the same U two codes differed by a quarter in one of our tests. Real carriers in such a crystal may hop as small polarons, which are left out.", "The remaining notes are on the crystal's structure and ground state.", "In our tests on oxides, the gap in r²SCAN with a U missed measured ones by 0.5 eV on average, and was about as often too wide as too narrow.", "r²SCAN+U can choose the wrong magnetic order, or give one to a crystal that really has none."], "caution": "Some of these results are doubtful; see the notes after them.", "values": {"electron_mass_mₑ": 1.7, "electron_masses_by_direction_mₑ": {"at 15° from the normal to the bc plane": 1.3, "at 15° from c": 1.5, "along b": 3.5}, "electron_density_of_states_mass_mₑ": 1.8, "effective_density_of_conduction_states_at_300_K_per_cm3": 6e+19, "distance_to_the_next_conduction_band_of_its_spin_eV": 0.0, "hole_mass_mₑ": 25, "hole_masses_by_direction_mₑ": {"along b": 16, "at 14° from the normal to the ab plane": 30, "at 14° from a": 45}, "hole_density_of_states_mass_mₑ": 15, "effective_density_of_valence_states_at_300_K_per_cm3": 1.4e+21, "distance_to_the_next_valence_band_of_its_spin_eV": 0.0}, "structure": {"cell": {"a": 5.209, "b": 5.183, "c": 9.288, "beta": 122.33}, "sites": [["Zn", "4e", 0.2231, 0.0236, 0.7385], ["Fe", "2a", 0, 0, 0], ["W", "2d", 0.5, 0, 0.5], ["O", "4e", 0.1573, 0.1028, 0.2737], ["O", "4e", 0.2295, 0.6685, 0.0505], ["O", "4e", 0.4419, 0.1913, 0.0884]], "relaxed_in": "r²SCAN+U (U = 2.5 eV on Fe and 3 eV on W)", "starting_structure": "a calculated one from the Alexandria database"}, "ground_state": {"method": "r²SCAN+U", "program": "dft", "energy_above_hull_meV_per_atom": 85, "magnetic_order": "antiferromagnetic"}, "notes_on_the_results": {"notes": ["The magnetic cell is twice as large as the crystal's primitive cell. That folds the bands, so the next band can be the same one, brought from another wavevector.", "The remaining notes are on the crystal's structure and ground state.", "Another structure of this formula, one from the Materials Project in space group P1, lies 21 meV per atom below the crystal."], "on_the_method": {"known_error": "We have no test on magnets or on bands as narrow as its holes', whose masses depend strongly on the functional and the U, and whose real carriers often hop as small polarons."}}, "run_times": {"this_property": ["r²SCAN+U single point with band energies, 6 runs (40 atoms, 96 k-points, spin-polarised): from 28 s (bands at 1 k-point) to 5.2 min (bands at 320 k-points) on 16 vCPUs, summing to 13 min.", "BoltzTraP2, band interpolation and Boltzmann transport (40 atoms, 12 bands, 489 irreducible k-points): 7 s on 4 vCPUs (AMD EPYC).", "Together these used 3.5 vCPU-hours."]}}